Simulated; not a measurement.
{"formula": "LiZrPtAl", "space_group": "F-43m", "property": "Bader charges", "method": {"name": "r²SCAN, with Bader's analysis of the density", "program": "our DFT code", "known_error": "In our tests on over 100 crystals, our DFT code's and VASP's mean charges of an element differed by 0.01 e in the median, and by about 0.3 e at most, in perchlorates, where our DFT code's match a calculation with all the electrons."}, "notes": ["A Bader charge is not an oxidation state: in a salt it's usually smaller, and in an alloy it also counts how the atoms share the space.", "Our own script averages the atoms' charges, and gives any maximum of the density on a bond between two like atoms of a non-metal or metalloid to those atoms.", "The values leave out spin–orbit coupling.", "The remaining notes are on the crystal's structure and ground state.", "In an intermetallic compound, boride, carbide or silicide of a transition metal, the gap in r²SCAN can be too wide as well as too narrow."], "structure": {"cell": {"a": 6.332}, "sites": [["Li", "4a", 0, 0, 0], ["Zr", "4c", 0.25, 0.25, 0.25], ["Pt", "4b", 0.5, 0.5, 0.5], ["Al", "4d", 0.75, 0.75, 0.75]], "relaxed_in": "r²SCAN", "starting_structure": "a calculated one from the Open Quantum Materials Database"}, "values": {"mean_charges_e": {"Li": 0.83, "Zr": 1.55, "Pt": -3.55, "Al": 1.17}, "mean_basin_volumes_Å3": {"Li": 3.2, "Zr": 14.6, "Pt": 34.4, "Al": 11.2}}, "ground_state": {"method": "r²SCAN", "program": "our DFT code", "energy_above_hull_meV_per_atom": 0, "magnetic_order": "none"}, "run_times": {"this_property": ["Our DFT code, r²SCAN single point with Bader charges (4 atoms, 9×9×9 k-mesh): 7 s on 4 vCPUs (Intel Xeon)."]}}